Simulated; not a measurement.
{"formula": "Y6Mg5Ag", "space_group": "Cmmm", "property": "electric field gradients and quadrupole couplings", "method": {"name": "r²SCAN", "program": "dft", "known_error": "In our tests on 74 crystals, 83 quadrupole couplings of various elements lay typically 10% from the measured ones, and within 25% four times in five, though small ones can be far off."}, "notes": ["The gradients are for atoms at rest. Vzz is the tensor's principal value of largest size. A coupling is the size of eQVzz/h, for the isotope's tabulated quadrupole moment Q (Stone, IAEA, INDC(NDS)-0833, 2021). A site's number counts its element's sites in the structure's order."], "caution": "Some of these results are doubtful; see the notes after them.", "structure": {"cell": {"a": 5.356, "b": 16.077, "c": 7.537}, "sites": [["Y", "4k", 0, 0, 0.2591], ["Y", "8n", 0, 0.3378, 0.2543], ["Mg", "2b", 0.5, 0, 0], ["Mg", "4i", 0, 0.1688, 0], ["Mg", "4j", 0, 0.1734, 0.5], ["Ag", "2c", 0.5, 0, 0.5]], "relaxed_in": "r²SCAN", "starting_structure": "a calculated one from the Alexandria database"}, "values": {"sites": {"Y1": {"Vzz_1e21_V_per_m2": -1.44, "asymmetry": 0.73}, "Y2": {"Vzz_1e21_V_per_m2": -0.93, "asymmetry": 0.29}, "Mg1": {"Vzz_1e21_V_per_m2": 0.6, "asymmetry": 0.17, "Vzz_axis": "along c", "isotope": "25Mg", "quadrupole_coupling_size_MHz": 2.87, "highest_NQR_line_MHz": 0.855}, "Mg2": {"Vzz_1e21_V_per_m2": -0.05, "asymmetry": 0.45, "Vzz_axis": "along c", "isotope": "25Mg", "quadrupole_coupling_size_MHz": 0.258, "highest_NQR_line_MHz": 0.075}, "Mg3": {"Vzz_1e21_V_per_m2": 0.13, "asymmetry": 0.67, "Vzz_axis": "along a", "isotope": "25Mg", "quadrupole_coupling_size_MHz": 0.614, "highest_NQR_line_MHz": 0.172}, "Ag": {"Vzz_1e21_V_per_m2": 1.57, "asymmetry": 0.8}}}, "ground_state": {"method": "r²SCAN", "program": "dft", "energy_above_hull_meV_per_atom": 18, "magnetic_order": "none"}, "notes_on_the_results": {"notes": ["At Mg2, a coarser mesh of k-points changes the gradient by 14%.", "At Mg3, a coarser mesh of k-points changes the gradient by 10%.", "At Y1, Y2 and Ag, a coarser mesh of k-points may change the gradient by up to a quarter, or by 0.04 × 10²¹ V/m² where it is small."]}, "run_times": {"this_property": ["r²SCAN single point with electric field gradients, 2 runs (12 atoms): 10 s (270 k-points) and 16 s (576 k-points) on 16 vCPUs (AMD EPYC)."]}}